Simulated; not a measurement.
{"formula": "Mo2NiRh6", "space_group": "C2/m", "property": "plasma frequency and Fermi velocity", "method": {"name": "r²SCAN", "program": "The DFT code and BoltzTraP2 26.3.1", "known_error": "In our tests on 28 metals, its plasma frequencies missed the measured ones by 13% in the median and were mostly too high, most of all in the magnets Fe and FeSn, at 1.7 and 2.6 times the measured."}, "notes": ["BoltzTraP2 interpolated the bands from 10226 irreducible k-points. The sums over the Fermi surface are at 300 K, without spin–orbit coupling. The plasma frequency is Drude's, unscreened. All electrons are taken to have one mean free path λ, which isn't calculated. Correlations that make electrons heavier are left out."], "values": {"plasma_frequency_eV": 3.71, "rms_fermi_velocity_1e5_m_per_s": 2.76, "resistivity_times_mean_free_path_1e-16_ohm_m2": 11.2, "lowest_plasma_frequency_eV": 3.52, "highest_plasma_frequency_eV": 3.88, "resistivity_times_mean_free_path_along_best_axis_1e-16_ohm_m2": 9.79, "resistivity_times_mean_free_path_along_worst_axis_1e-16_ohm_m2": 12.5}, "structure": {"cell": {"a": 8.437, "b": 3.827, "c": 8.016, "beta": 107.52}, "sites": [["Mo", "4i", 0.3308, 0, 0.7799], ["Ni", "2a", 0, 0, 0], ["Rh", "4i", 0.0001, 0, 0.6739], ["Rh", "4i", 0.3328, 0, 0.4459], ["Rh", "4i", 0.3364, 0, 0.1069]], "relaxed_in": "r²SCAN", "starting_structure": "a calculated one from the Alexandria database"}, "ground_state": {"method": "r²SCAN", "program": "dft", "energy_above_hull_meV_per_atom": 77, "magnetic_order": "none"}, "notes_on_the_results": {"notes": ["The plasma frequency is 3.88 eV along b, 3.71 at 3° from the normal to the bc plane and 3.52 at 3° from c, with a root mean square of 3.71. On their own k-mesh, these sums have 0.94 states per eV and atom at the Fermi level.", "The resistivity times λ is 9.79 × 10⁻¹⁶ Ω m² along b, 11.6 at 9° from [10−1] and 12.5 at 12° from [101], with a harmonic mean of 11.2."]}, "run_times": {"this_property": ["r²SCAN single point with band energies, 22 runs (9 atoms, 384 k-points): from 10 s (bands at 607 k-points) to 41 s (bands at 1,023 k-points) on 16 vCPUs, summing to 7.5 min.", "BoltzTraP2, band interpolation and Boltzmann transport, 3 runs (9 atoms, 10 bands): from 5 s (164 irreducible k-points) to 10 s (1,214 irreducible k-points) on 4 vCPUs (AMD EPYC), summing to 20 s.", "BoltzTraP2, band interpolation and Boltzmann transport, 2 runs (9 atoms, 10 bands): 59 s (3,588 irreducible k-points) and 7.2 min (10,226 irreducible k-points) on 32 vCPUs (AMD EPYC).", "Together these used 6.4 vCPU-hours."]}}